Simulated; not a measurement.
{"formula": "Hf4FePd", "space_group": "P4/mcc", "property": "a calculation that gave no result", "of": {"calculation": "a calculation of field gradients", "settings": {"element": "Hf", "spin_orbit": false}}, "method": {"name": "a calculation of field gradients, for the crystal as relaxed in r²SCAN", "program": "dft"}, "notes": ["The remaining notes are on the crystal's structure and ground state.", "r²SCAN puts the magnetic metals Cr, Fe and Co too low in energy beside many of their compounds, so one that has been made can seem unstable, most of all where that element is among its competing phases.", "r²SCAN can give a metal moments that are too large, or that the real one lacks, and can choose the wrong order."], "caution": "The crystal's structure or ground state is in some doubt; see the notes after the results.", "structure": {"cell": {"a": 6.396, "c": 5.547}, "sites": [["Hf", "8m", 0.1557, 0.3167, 0], ["Fe", "2a", 0, 0, 0.25], ["Pd", "2c", 0.5, 0.5, 0.25]], "relaxed_in": "r²SCAN", "starting_structure": "a calculated one from the Alexandria database"}, "ground_state": {"method": "r²SCAN", "program": "dft", "energy_above_hull_meV_per_atom": 81, "magnetic_order": "antiferromagnetic", "kind_of_order_is_decided_in_this_method": false}, "notes_on_the_results": {"notes": ["The electrons settled in another state when they were calculated again.", "The remaining notes are on the crystal's structure and ground state.", "The magnetic order is undecided, since the lowest states are too close to rank with confidence."]}, "run_times": {"this_calculation": ["r²SCAN single point with electric field gradients, 3 runs (24 atoms, 400 k-points, spin-polarised): 4.4 to 9.0 min each on 16 vCPUs (Intel Xeon), summing to 18 min."]}}